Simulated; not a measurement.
{"series": "Ions by the loss of C4H6 from M(acac)(C4H6), in the gas", "what_changes": "the central atom, M", "about": "These values are gathered from the members' own records, and the series may have further members that aren't given here. A pair of members is compared in the methods that have both. The methods disagree on it if two put it in opposite orders, each by more than any stated margin, and it's otherwise too close to tell if one is within that margin. Signs are counted likewise. A percentage is null where the mean size is within the margin. Agreement between methods doesn't show that they're right.", "quantities": [{"quantity": "the threshold at 0 K of dissociative ionisation, in eV", "methods_and_checks": ["A threshold is the least energy that an electron has to bring for the parts at rest, with no barrier or resonance calculated, and a negative one means that the step gives out energy. Single points in PySCF, in a triple-zeta basis with diffuse functions (quadruple zeta for CCSD(T)), on ωB97X-D3(BJ) structures, with a shared spin–orbit shift and, unless the value is vertical, zero-point energy. A member may never have been made. Each ion has the lowest form that any start reached. Other isomers weren't searched for, and may lie lower. The check that follows covers only the members that are marked as within it. On 16 measured thresholds of dissociative ionisation (of halomethanes, three hydrides and three carbonyls), ωB97M-V is off by a mean of 0.25 eV (2.1%), which passes the limit of 3% that was set beforehand, as do its trends."], "members": [{"member": "e⁻ + Co(acac)(C4H6) → Co(acac)⁺ + 1,3-C4H6 + 2 e⁻", "note": "In ωB97M-V, Co(acac)(C4H6) is a mixture of spins (⟨S²⟩ is 2.17, against 2.00 for a pure triplet), and no energy is corrected for that.", "ωB97M-V": 8.5, "PBE0-D3(BJ)": 8.54, "r²SCAN-D4": 9.03, "B2GP-PLYP-D3(BJ)": 8.2}, {"member": "e⁻ + Rh(acac)(C4H6) → Rh(acac)⁺ + 1,3-C4H6 + 2 e⁻", "ωB97M-V": 9.85, "PBE0-D3(BJ)": 9.94, "r²SCAN-D4": 10.11, "B2GP-PLYP-D3(BJ)": 10.42}, {"member": "e⁻ + Ir(acac)(C4H6) → Ir(acac)⁺ + 1,3-C4H6 + 2 e⁻", "note": "The spin–orbit shift, which is only rough for a transition metal's ions, is 0.34 eV for this value.", "ωB97M-V": 10.84, "PBE0-D3(BJ)": 11.02, "r²SCAN-D4": 11.1, "B2GP-PLYP-D3(BJ)": 11.36}], "agreement": {"margin": 0.05, "all methods": {"on_each_member's_sign": {"agree": 3, "disagree": 0}, "on_each_pair's_order": {"agree": 3, "disagree": 0}}, "PBE0-D3(BJ) against ωB97M-V": {"on_each_member's_sign": {"agree": 3, "disagree": 0}, "on_each_pair's_order": {"agree": 3, "disagree": 0}, "mean_difference": 0.103, "mean_absolute_difference_as_percent_of_the_mean_size": 1.1, "mean_absolute_difference_in_changes_between_members_as_percent_of_their_mean_size": 6.0}, "r²SCAN-D4 against ωB97M-V": {"on_each_member's_sign": {"agree": 3, "disagree": 0}, "on_each_pair's_order": {"agree": 3, "disagree": 0}, "mean_difference": 0.35, "mean_absolute_difference_as_percent_of_the_mean_size": 3.6, "mean_absolute_difference_in_changes_between_members_as_percent_of_their_mean_size": 11.5}, "B2GP-PLYP-D3(BJ) against ωB97M-V": {"on_each_member's_sign": {"agree": 3, "disagree": 0}, "on_each_pair's_order": {"agree": 3, "disagree": 0}, "mean_difference": 0.263, "mean_absolute_difference_as_percent_of_the_mean_size": 4.8, "mean_absolute_difference_in_changes_between_members_as_percent_of_their_mean_size": 37.2}}}, {"quantity": "the threshold at 0 K of dissociative attachment, with the electron on what remains, in eV", "methods_and_checks": ["A threshold is the least energy that an electron has to bring for the parts at rest, with no barrier or resonance calculated, and a negative one means that the step gives out energy. Single points in PySCF, in a triple-zeta basis with diffuse functions (quadruple zeta for CCSD(T)), on ωB97X-D3(BJ) structures, with a shared spin–orbit shift and, unless the value is vertical, zero-point energy. A member may never have been made. Each ion has the lowest form that any start reached. Other isomers weren't searched for, and may lie lower. Thresholds of attachment aren't checked against measurements."], "members": [{"member": "e⁻ + Co(acac)(C4H6) → Co(acac)⁻ + 1,3-C4H6", "note": "In ωB97M-V, Co(acac)(C4H6) is a mixture of spins (⟨S²⟩ is 2.17, against 2.00 for a pure triplet), and no energy is corrected for that.", "ωB97M-V": 1.57, "PBE0-D3(BJ)": 1.63, "r²SCAN-D4": 1.83, "B2GP-PLYP-D3(BJ)": 1.44}, {"member": "e⁻ + Rh(acac)(C4H6) → Rh(acac)⁻ + 1,3-C4H6", "note": "The methods disagree on the spin of Rh(acac)⁻: the quartet is lower in B2GP-PLYP-D3(BJ), by up to 0.12 eV. The relaxed Rh(acac)⁻ is taken as the doublet in every method. In ωB97M-V, Rh(acac)⁻ is a mixture of spins (⟨S²⟩ is 1.20, against 0.75 for a pure doublet), and no energy is corrected for that.", "ωB97M-V": 2.33, "PBE0-D3(BJ)": 2.48, "r²SCAN-D4": 2.64, "B2GP-PLYP-D3(BJ)": 3.02}, {"member": "e⁻ + Ir(acac)(C4H6) → Ir(acac)⁻ + 1,3-C4H6", "note": "The doublet of Ir(acac)⁻ lies too close to its quartet to be sure of its spin.", "ωB97M-V": 3.37, "PBE0-D3(BJ)": 3.58, "r²SCAN-D4": 3.51, "B2GP-PLYP-D3(BJ)": 3.78}], "agreement": {"margin": 0.05, "all methods": {"on_each_member's_sign": {"agree": 3, "disagree": 0}, "on_each_pair's_order": {"agree": 3, "disagree": 0}}, "PBE0-D3(BJ) against ωB97M-V": {"on_each_member's_sign": {"agree": 3, "disagree": 0}, "on_each_pair's_order": {"agree": 3, "disagree": 0}, "mean_difference": 0.14, "mean_absolute_difference_as_percent_of_the_mean_size": 5.8, "mean_absolute_difference_in_changes_between_members_as_percent_of_their_mean_size": 8.3}, "r²SCAN-D4 against ωB97M-V": {"on_each_member's_sign": {"agree": 3, "disagree": 0}, "on_each_pair's_order": {"agree": 3, "disagree": 0}, "mean_difference": 0.237, "mean_absolute_difference_as_percent_of_the_mean_size": 9.8, "mean_absolute_difference_in_changes_between_members_as_percent_of_their_mean_size": 9.4}, "B2GP-PLYP-D3(BJ) against ωB97M-V": {"on_each_member's_sign": {"agree": 3, "disagree": 0}, "on_each_pair's_order": {"agree": 3, "disagree": 0}, "mean_difference": 0.323, "mean_absolute_difference_as_percent_of_the_mean_size": 16.9, "mean_absolute_difference_in_changes_between_members_as_percent_of_their_mean_size": 45.6}}}]}